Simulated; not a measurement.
{"material": "amorphous In₇₅Zn₂₅ oxide", "nominal_atomic_percent": {"In": 31.58, "O": 57.89, "Zn": 10.53}, "how_its_cells_were_made": "The learned potential PET-MAD-S 1.6 cooled 6 melts of about 101 atoms (starting temperature 3200 to 3600 K) at 70 to 78 K/ps, with its pressure corrected to DFT's, to 45% of their starting temperature, and then to 300 K in a few ps. VASP, in r²SCAN+rVV10 without spin, then relaxed each glass's atoms and volume at 0 K. Springs kept the hot anions from pairing. So fast a quench leaves more disorder than a real glass has, and the composition may really crystallise or unmix.", "cell": "Number 6 of 6. One cell's values scatter about the glass's.", "atoms_in_the_cell": {"In": 32, "O": 59, "Zn": 11}, "structure": {"method": "A learned potential's quench, last relaxed in r²SCAN+rVV10 by our DFT code.", "cubic_cell_side_angstrom": 11.066, "positions_angstrom": {"In": [[3.22, 4.93, 1.78], [2.67, 7.47, 5.12], [7.21, 0.84, 1.0], [6.57, 2.95, 8.8], [5.77, 7.41, 5.46], [0.42, 7.22, 2.92], [1.74, 6.07, 8.49], [5.09, 6.08, 9.92], [8.99, 9.07, 4.74], [4.01, 0.58, 8.58], [0.98, 10.72, 3.5], [6.25, 7.21, 2.04], [10.74, 3.19, 9.04], [3.1, 2.22, 4.14], [10.63, 6.31, 6.18], [1.28, 10.93, 10.3], [11.0, 2.1, 1.26], [8.06, 4.41, 6.28], [6.95, 9.09, 10.05], [6.01, 10.1, 3.31], [8.98, 1.27, 3.75], [7.9, 3.97, 0.51], [5.91, 1.97, 5.63], [3.76, 8.49, 8.13], [3.4, 10.97, 1.31], [0.63, 9.66, 7.31], [6.61, 10.25, 6.92], [0.52, 3.97, 4.08], [8.77, 5.58, 3.44], [8.8, 1.29, 6.94], [0.05, 5.42, 0.48], [2.88, 3.12, 10.02]], "O": [[9.56, 4.56, 10.38], [10.58, 1.3, 10.29], [1.65, 8.68, 3.71], [6.71, 1.22, 7.5], [1.79, 7.7, 7.12], [5.0, 5.59, 2.4], [6.1, 3.88, 6.88], [8.79, 3.08, 8.06], [5.86, 7.68, 0.04], [4.99, 2.97, 4.09], [9.78, 7.24, 4.19], [8.73, 6.11, 7.28], [5.38, 6.97, 7.89], [0.98, 3.55, 11.03], [10.64, 0.58, 7.47], [9.98, 10.31, 3.23], [3.25, 4.7, 8.13], [2.18, 3.47, 2.75], [3.27, 7.14, 9.63], [8.46, 10.94, 5.46], [1.59, 2.34, 8.42], [8.11, 10.05, 8.45], [7.71, 5.64, 1.7], [1.17, 6.01, 4.69], [1.5, 10.8, 5.62], [7.37, 8.49, 6.11], [10.96, 9.62, 9.41], [7.03, 5.69, 4.72], [10.59, 5.02, 2.45], [5.13, 8.21, 3.57], [1.69, 2.93, 5.53], [3.07, 1.04, 10.58], [3.16, 0.26, 3.43], [4.07, 8.82, 6.05], [1.15, 0.4, 1.46], [10.34, 7.84, 1.23], [1.8, 6.39, 1.5], [8.3, 10.28, 0.19], [0.21, 4.92, 7.73], [7.14, 0.76, 3.03], [8.92, 2.38, 1.64], [8.01, 2.5, 5.27], [7.65, 8.71, 2.86], [4.21, 5.98, 5.34], [5.31, 9.92, 8.67], [4.54, 2.5, 8.87], [10.2, 8.44, 6.54], [0.62, 6.78, 10.09], [10.98, 1.91, 3.52], [5.44, 10.64, 1.29], [3.81, 1.45, 6.4], [2.48, 9.49, 0.24], [9.8, 4.6, 5.06], [2.45, 10.27, 8.37], [6.81, 4.87, 9.78], [5.55, 10.93, 5.2], [3.92, 4.62, 10.95], [8.5, 7.64, 9.63], [6.89, 2.33, 10.76]], "Zn": [[8.63, 8.13, 7.69], [4.78, 5.26, 7.1], [9.15, 9.27, 1.72], [2.92, 3.13, 7.11], [5.37, 4.82, 4.1], [9.45, 10.92, 9.59], [2.15, 7.69, 0.09], [3.53, 10.64, 5.45], [8.5, 5.73, 9.18], [10.26, 8.09, 10.36], [1.03, 1.43, 6.59]]}}, "density": {"method": "The volume that VASP's r²SCAN+rVV10 gave after the learned potential's quench.", "known_error": "It was 4% from the measured density (root mean square) in 45 oxide glasses and dense films.", "g_per_cm3": 6.54}, "thermal_conductivity": {"method": "Calculated by the harmonic theory of Allen and Feldman, in r²SCAN+rVV10 without spin, by our plane-wave PAW DFT code. That relaxed the cell's atoms again at its volume, to 0.003 eV/Å, and found its force constants by perturbation theory, at 500 eV and Γ. They were interpolated to 4×4×4 wavevectors, with the long-ranged forces of the Born charges. A mode's diffusivity sums its couplings to the others by the heat flux, and we gave that sum's delta function a Gaussian's standard deviation of 0.95 meV, which is four spacings of the lower half of the modes. The modes have Bose–Einstein statistics, and the structure is frozen at every temperature. Anharmonicity, the long free paths of sound waves, any electrons' heat and a film's interfaces are left out.", "known_error": "It usually reads low, and it failed its check on films. For about 55 bulk oxide glasses at room temperature, it gave a median 0.8 of the measured value, and 0.65 to 1.1 for eight in ten. About a quarter of those were measured as diffusivities, which we multiplied by our own heat capacities. For 19 oxide and nitride films the median was 0.8 too, but that range was 0.5 to 1.6, and it predicted the changes between one laboratory's films no better than assuming none. In–Zn and In–Ga–Zn oxides read 0.45 to 0.75, and no oxide of Hf or Zr could be checked. Other temperatures are nearly unchecked, and the cold values can be much lower still, as Si₃N₄'s was at 100 K.", "at_300_k_w_per_m_k": 0.79, "along_x_y_and_z_at_300_k_w_per_m_k": [0.79, 0.807, 0.773], "by_temperature_w_per_m_k": {"100 K": 0.457, "150 K": 0.594, "200 K": 0.686, "250 K": 0.748, "300 K": 0.79, "400 K": 0.84, "500 K": 0.867, "600 K": 0.882}}, "dielectric_response": {"method": "Perturbation theory in r²SCAN+rVV10 by our DFT code, on a shifted 2×2×2 mesh, with the ions' part from the harmonic modes at Γ. One soft mode can dominate that part in a cell.", "known_error": "These weren't themselves checked against measurements. In 356 oxide cells both constants were a median 2% above those of a method in VASP, whose static constant erred by about 25% against measured oxides. That one was 1.6 to 1.8 times too high for five of nine films with much La or Zr, and only 0.4 to 0.6 of the four highest measured constants, those of Nb₂O₅, SrTa₂O₆, LaLuO₃ and a bismuth borate.", "electronic_dielectric_constant": 4.5, "static_dielectric_constant": 13.9, "mean_born_charges_e": {"In": 3.22, "O": -2.14, "Zn": 2.12}}, "run_times": ["r²SCAN+rVV10 relaxation, perturbation theory with a field and Allen–Feldman sums in our DFT code (102 atoms): 729 s on 16 vCPUs (AMD EPYC)."]}